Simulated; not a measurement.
{"fragment": "MoNF", "formula": "MoNF", "face": "β-Mo₂N(001)", "about": "Part of a network of reactions for the thermal atomic layer deposition of Mo2N on itself. The slab was cut from the crystal at rev-vdW-DF2's lattice (a = 4.244, c = 7.987 Å), and is 10.3 Å thick, with its lowest 67% of atoms held and Mo and N outermost. In rev-vdW-DF2 it had the lowest surface energy of 12 endings with the film's own formula, of 8 low-index faces that aren't polar, each in its smallest cell. In rev-vdW-DF2's tests of this slab with Cl, CO and an adatom, a finer k-mesh than the energies' moved an energy of adsorption by up to 0.03 eV (1.3%), a wider cell (where the site was the same) by 0.01 eV (0.4%), and more held layers by 0.01 eV (0.6%), where the percentages are of those energies' mean size. In rev-vdW-DF2 3.5% of the bulk crystal's phonon modes are imaginary, down to 125i cm⁻¹, so it may distort, though this slab didn't. By that functional's static energies this ending would take up more N wherever the film is stable, so a lone fragment here binds to a face that would probably be partly covered. Vibrations are taken on a rigid slab, so by the reduced mass the stretch of a bond to one of its N, other than H's, can be a quarter or more too low. The film is taken to be this form of the crystal, though it may grow in another, or be amorphous.", "method": "Plane-wave PAW DFT. rev-vdW-DF2 made the structures and vibrations, from starts that learned potentials proposed, and r²SCAN+rVV10, optB88-vdW and RPBE are single points on those structures. optB88-vdW is close kin to rev-vdW-DF2, so their agreement shows little, and RPBE has no dispersion, so it binds large fragments too weakly. A star marks what is adsorbed. Each fragment is alone in its cell on a clean face, where a film that grows is crowded and rough. Energies are electronic, with no zero-point energy unless they say so. The slab is Mo72N36, with its lowest 72 atoms held, in a cell of 1.08 nm² by 27.5 Å, with a dipole correction. Its k-mesh is 2×2 shifted for structures and 3×3 shifted for energies, which are extrapolated from a Gaussian smearing of 0.2 eV. Each energy had a search for lower electronic states. rev-vdW-DF2's also tested for a magnet, and the other methods have spin only where it found one. Free molecules and solids were relaxed in rev-vdW-DF2 too, in cells and meshes of their own, and each method has one cutoff for them and the slab. Atoms count as bonded within 1.22 times the sum of their covalent radii plus 0.1 Å, and hollows of different stacking aren't told apart. Wavenumbers are with the slab held still, so by the reduced mass the stretch of a bond to one of its atoms is too low, by up to about half where that atom is much the lighter.", "search": "The learned potential PET-MAD relaxed 112 starts, which were made by docking it at random sites. It then tried 64 changes to the lowest. Another learned potential relaxed 144 more starts. DFT relaxed 5 of the proposed structures.", "known_errors": ["Against 9 binding energies of H, O and small molecules on Ru, Rh and Ir, derived from measurements, the mean absolute error was 0.33 eV (29% of the mean size) in rev-vdW-DF2, 0.49 (43%) in r²SCAN+rVV10, 0.33 (29%) in optB88-vdW and 0.29 (25%) in RPBE. In rev-vdW-DF2, all of them were too strong. RPBE's error is mostly that of NH₃ and two alkanes, which it binds too weakly or not at all. In rev-vdW-DF2, 7 differences between them of over 0.2 eV (0.61 on average) were 25% off, and 100% had the right sign. So rev-vdW-DF2 missed our pass mark (0.2 eV and 25%, with differences under 50% off and 85% right in sign). Trends between faces are barely tested. No measured case had a halogen, a precursor or a large ligand, or was on Mo or a compound.", "In all 26 whole reactions that were checked against tabulated enthalpies (of metal halides, carbonyls and RuO₄), all four methods put the way from the gaseous precursor to the film too far uphill, by a mean 1.6 to 1.9 eV a molecule (47% to 57% of the mean size). Their spread doesn't show this error, and how it's shared among the steps is unknown.", "A random 75 early fragments were searched again, about three times as hard and from another seed. In rev-vdW-DF2 that found a state over 0.1 eV lower (3% of a mean formation energy) in 6 of them, by at most 0.8 eV. The larger ones among them had had about 50 to 65 starts on PET-MAD, where later ones have 112."], "formation_energy_eV": {"reaction": "Mo(solid) + HF(g) + NH3(g) → MoNF* + 2 H2(g)", "rev-vdW-DF2": -0.83, "r²SCAN+rVV10": -0.85, "optB88-vdW": -1.03, "RPBE": -0.25, "range": "0.78 eV, 105% of their mean size (0.20 eV without RPBE)", "signs": "agree"}, "in_rev-vdW-DF2": {"bonded": "Mo to 4 Mo; N to 2 Mo", "bonds_to_the_slab_Å": {"Mo1–Mo(s)": [2.49, 2.54, 3.0, 3.12], "N3–Mo(s)": [2.08, 2.09]}, "own_bonds_Å": {"Mo1–F2": 1.89, "Mo1–N3": 1.83}, "bader_charge_e": -0.7, "bader_charges_e": {"Mo1": 1.12, "F2": -0.65, "N3": -1.17}, "work_function_eV": {"clean": 4.15, "with_it": 4.87}, "d_band_centre_of_the_bonded_atoms_when_clean_eV": -0.3, "largest_move_of_a_slab_atom_Å": 0.22, "wavenumbers_cm-1": "83 96 153 178 191 335 447 622 736", "poses_and_their_eV_above_it_on_the_structures_mesh": [["Mo to 4 Mo; N to 2 Mo", 0.0], ["Mo to 4 Mo; F to 1 Mo; N to 1 Mo", 0.23], ["Mo to 4 Mo; N to 1 Mo", 0.24], ["Mo to 4 Mo and 1 N; N to 2 Mo", 0.26]], "structure_Å": "Mo1 0.00 0.00 1.54; F2 0.12 0.93 3.18; N3 -0.06 -1.82 1.33; Mo(s) 1.44 0.80 -0.33; Mo(s) -1.45 -2.15 -0.20; Mo(s) 1.36 -2.06 -0.17; Mo(s) -1.65 0.78 -0.23"}, "run_times": ["a search for a fragment's poses with the learned potential PET-MAD (111 atoms): 571 s on 16 vCPUs (AMD EPYC).", "relaxations with a learned potential, and not DFT (111 atoms): 21 s on one shared H100.", "rev-vdW-DF2 relaxation of a slab, 6 runs (108 to 111 atoms): 56 to 334 s each on 16 vCPUs (AMD EPYC, Intel Xeon).", "rev-vdW-DF2 single point on a slab, with a search for lower electronic states, 3 runs (108 to 111 atoms): 31 to 1,487 s each on 16 vCPUs (AMD EPYC, Intel Xeon).", "r²SCAN+rVV10 single point on a slab, with a search for lower electronic states, 2 runs (108 to 111 atoms): 227 to 283 s each on 16 vCPUs (AMD EPYC).", "optB88-vdW single point on a slab, with a search for lower electronic states, 2 runs (108 to 111 atoms): 77 to 95 s each on 16 vCPUs (AMD EPYC, Intel Xeon).", "RPBE single point on a slab, with a search for lower electronic states, 2 runs (108 to 111 atoms): 122 to 131 s each on 16 vCPUs (Intel Xeon).", "rev-vdW-DF2 force constants of an adsorbate by finite differences in the DFT code (111 atoms): 1,452 s on 16 vCPUs (Intel Xeon)."]}